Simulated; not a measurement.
{"formula": "Na2CaCeBr8", "space_group": "P2/m", "property": "band gap", "method": {"name": "HSE06, without phonons or spin–orbit coupling, but for the values that name the coupling", "program": "dft", "known_error": "In our three tests on gaps that end in an empty f level, HSE06 without spin–orbit coupling lay 0 to 1.1 eV above the measured optical gap."}, "notes": ["Coordinates of k are in the reciprocal axes of the conventional cell.", "The remaining notes are on the crystal's structure and ground state.", "r²SCAN leaves the 4f electron of trivalent Ce at the Fermi level, which can make an insulator a metal. A partly filled 4f shell has several states in r²SCAN, and a calculation can end in one that is up to 0.1 eV per atom above the lowest."], "caution": "The crystal's structure or ground state is in some doubt; see the notes after the results.", "values": {"band_gap_eV": 1.76, "gap_type": "direct", "valence_top_at": "zone-boundary point k = (0.5, 0, 0)", "conduction_bottom_at": "zone-boundary point k = (0.5, 0, 0)", "least_direct_gap_eV": 1.76, "band_gap_with_spin_orbit_eV": 1.67}, "structure": {"cell": {"a": 6.508, "b": 8.595, "c": 6.918, "beta": 92.42}, "sites": [["Na", "2i", 0, 0.2368, 0], ["Ca", "1g", 0.5, 0, 0.5], ["Ce", "1h", 0.5, 0.5, 0.5], ["Br", "2m", 0.2473, 0, 0.1668], ["Br", "2n", 0.2498, 0.5, 0.1661], ["Br", "4o", 0.2606, 0.2624, 0.6518]], "relaxed_in": "r²SCAN+rVV10", "starting_structure": "a calculated one from the Alexandria database"}, "ground_state": {"method": "r²SCAN+rVV10", "program": "dft", "energy_above_hull_meV_per_atom": 38, "band_gap_eV": 0.67, "magnetic_order": "none"}, "notes_on_the_results": {"notes": ["The gap with spin–orbit coupling is HSE06's, less the 0.09 eV that the coupling takes from the gap in r²SCAN on this structure.", "The remaining notes are on the crystal's structure and ground state.", "Its Ce comes out tetravalent, with no moment, which is doubtful in a compound without N, O, F or Cl: in our tests Ce was trivalent in all 30 such compounds that had a gap and a measured structure, though most of their formulas ask for that. So the real crystal, if it exists, may have moments on Ce, and then a narrower gap or none, whatever the method's usual error."]}, "run_times": {"this_property": ["HSE06 single point with band energies (12 atoms, 48 k-points, bands at 4 k-points): 84 s on 32 vCPUs (Intel Xeon).", "r²SCAN single point, 2 runs (12 atoms): 11 s (24 k-points) and 21 s (96 k-points) on 4 vCPUs (Intel Xeon).", "r²SCAN single point with band energies (12 atoms, 60 k-points, bands at 96 k-points): 12 s on 16 vCPUs (Intel Xeon).", "r²SCAN single point with band energies (12 atoms, 60 k-points, bands at 10 k-points): 23 s on 4 vCPUs (Intel Xeon).", "r²SCAN+SOC single point with band energies (12 atoms, 36 k-points, with a search for the band edges over many further k-points): 15 s on 16 vCPUs (Intel Xeon).", "Together these used 56 vCPU-minutes.", "Of these, the runs added for a study of the band edges with spin–orbit coupling (methods run: r²SCAN, r²SCAN+SOC) used 11 vCPU-minutes.", "A calculation may also rest on runs that weren't added for it."]}}